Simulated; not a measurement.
{"title": "Selective deposition: Mo(MeCp)(CO)₂(NO) [dicarbonyl(methylcyclopentadienyl)(nitrosyl)molybdenum] on a layer of the inhibitor AcOH [acetic acid] on bare W(110)", "layer": {"each_molecule_binds_by": "AcOH → C₂H₃O₂* + ½ H₂", "molecules_in_the_full_cell": 11, "molecules_per_nm2": 7.4, "note": "The layer is taken as given here, whether or not it would form and last at a process's temperature."}, "notation": "A star marks what is bound to the surface, and an inhibitor's group is written as its formula in square brackets.", "series": [{"series": "Selective deposition: Mo(MeCp)(CO)₂(NO) [dicarbonyl(methylcyclopentadienyl)(nitrosyl)molybdenum] on a layer of AcOH [acetic acid] on each surface", "what_changes": "the surface"}, {"series": "Selective deposition: each precursor on a layer of AcOH [acetic acid] on bare W(110)", "what_changes": "the precursor"}, {"series": "Selective deposition: Mo(MeCp)(CO)₂(NO) [dicarbonyl(methylcyclopentadienyl)(nitrosyl)molybdenum] on a layer of each inhibitor on bare W(110)", "what_changes": "the inhibitor"}], "method": {"slab": "The slab was cut from the bulk crystal, with 4 atomic layers. The lowest 2 are held at the bulk's places. Its pattern was then repeated in a wider cell. Learned potentials proposed the layer's packing. For this record DFT relaxed all but the 42 held atoms of the slab's 161 (W₈₄C₂₂H₃₃O₂₂), in a periodic cell of 12.94 by 12.94 Å at 118° (1.48 nm²) that is 30 Å high. Those atoms and that height are the full layer's.", "dft": "Plane-wave PAW DFT, with a cutoff of 540 eV (around which the plane waves fade out), a 2×2 mesh of k-points shifted from Γ by 0.5 and 0.5 of a step, Gaussian smearing of 0.2 eV and a dipole correction. Each gas is one molecule in a box, at the same cutoff. Structures were converged on r²SCAN+rVV10's own forces, to 0.05 eV/Å, or at worst 0.1, unless a doubt says otherwise, by our optimiser, in which a learned potential only chooses the next point. Each energy is then a single point with a search for lower electronic states, magnetic ones included. The values in optB88-vdW and rev-vdW-DF2 are such single points on r²SCAN+rVV10's structures, and not those methods' own minima or saddles.", "search": "The structures were proposed by the potential PET-MAD (PET-MAD-S 1.6, learned from r²SCAN without spin), with D3(BJ) added. For binding, the whole precursor was dropped on the layer from up to 30 starts, and the lowest were briefly annealed with the layer. A reaction's own start counts as bound too, unless the potential's way in to it has a hump that would hinder it. A lower start behind such a hump is noted, or listed as a reaction if it binds by over 1.8 eV. Each search's energies count from the lowest, in DFT, of a few forms of the layer alone, among them any lower one that it had itself made. These reactions were searched, unless a note says otherwise: the sort that is fastest on the clean face and up to two others, at the roomiest places that the layer leaves, and the likeliest of a few sorts of attack on the inhibitor. For each, the precursor was lowered into the layer from up to 30 starts, held with its bonds half made, and annealed. The lowest structures were climbed to saddles, or scanned along those bonds. Where the top was low, the precursor was also drawn back out by stages, to look for a higher point on its way in. DFT then converged the best path's top and its products, but didn't follow the path between them. A saddle has a negative curvature in DFT along the reacting bonds, and may have soft unstable motions besides. Where none was reached, the top is a structure that springs held, without the springs' energy, which can lie above or below the true saddle. Where the way in has a top too, the values are for the one whose free energy at 500 K is estimated to be higher, and each rate takes whichever is higher by its own method and temperature. A second learned potential also annealed some of the best structures, and its structure is used where DFT found that clearly lower. A lower pose or path, or another reaction altogether, may exist.", "warnings": "The optimiser's points go through the program's interface for dynamics, which can warn of a trajectory's energy whenever the search jumps to an unrelated structure. A real change of electronic state at a given structure shows against its single point, and is then listed as a doubt.", "states": "All of these are r²SCAN+rVV10's, unless a key names another method. An atom's number is its place in the cell, and a bonded neighbour is any atom within about 1.3 times the sum of the covalent radii, which at a saddle can be a mere contact. Energies count from the surface before the step, with any arriving gas far away. The dipole is the whole cell's, and is positive where its positive end is on top. The room above a site is the mean distance to the inhibitors' nearest heavy atom from points 1.5, 3 and 4.5 Å above it, each counted up to 6 Å. Positions are those of the precursor and the atoms that hold it, with the vacuum along +z.", "rates": "Rates are by transition-state theory, from each named method's energies on r²SCAN+rVV10's structures, with a value for each temperature. The spread is the range of the methods' logarithms. rev-vdW-DF2 and optB88-vdW are close kin, so their agreement shows little. Gases are ideal, with their translation, rigid rotation, symmetry number and spin. Estimated vibrations come from a rule of ours, which turns a gas's rigid motions into soft vibrations and is fitted to calculated ones, so their prefactors are only typical ones. On 919 calculated states, most of them outside that fit, it misses the free energy's thermal part by 12% on average (about 13-fold in a rate at 280 °C), and by far more with bulky ligands, so it's shifted to match a like calculated state where there is one. For a bulky precursor that is bonded or reacting on an insulator's layer, that shift instead comes from fits of ours to how tightly its structure is held, made on about 4,000 calculated states. With each face left out in turn, they miss those states' thermal part by 5% on average (about threefold in a rate at 250 °C). They're less sure in the most crowded states, and at a top that is no saddle. On a conductor's layer the same fits are used, and are less sure, since they were made on insulators. They're corrected there by half of their mean miss on the clean face, for that precursor or else for others. Every site is taken to cover 0.2 nm², to match the calculated one, to ignore its neighbours and to trap each molecule that strikes it while it's empty. Desorption follows from that by detailed balance. “At once” marks a constant over kT/h, about 10¹³ s⁻¹, where this theory fails and no spread is given. A reaction's rate is how fast an unreacted site is converted for good, if that were its only reaction. A product can fall back until its by-product leaves, or until a further step uses it up, which is assumed to take a second. Only the time that a site spends unreacted is counted, so a rate can exceed that step's. The rate includes the wait for a molecule, so it can't exceed the collisions, and methods that all reach that limit may still differ on the barrier. Tunnelling, other conformers and a weakly bound molecule's free gliding are left out, so the spread isn't the whole error. These are single steps on an ideal face, and not rates of growth."}, "known_errors": ["This method's transition states missed our check against measurements: r²SCAN+rVV10 put 18 of 19, mostly of small molecules on silicon and metals, lower against the gas than experiments do, and was off by 0.38 eV on average (76% of their mean size, or 3.7 decades in a rate at 250 °C), and rev-vdW-DF2 by 0.30 eV (59%). A second check judged r²SCAN+rVV10's mean errors by pass marks that we fixed beforehand. Its measurements are mostly of small molecules, and its desorptions mostly of weakly bound ones, near 200 K. The 55 free-energy barriers to desorption from metals were 22% off, mostly too high, which passes, but is no better than guessing one value for all (rev-vdW-DF2 was 30% off, mostly too low, and misses). Without Au and Ag r²SCAN+rVV10's error is 32%, which would miss. The 31 on bare oxides and graphite were 18% off, which passes (rev-vdW-DF2 was 29% off, and misses). The 20 prefactors of desorption were 1.5 decades off, mostly too high, which only just passes, but is no better than guessing one value for all. The 16 free-energy barriers to a first reaction on metals were 26% off, mostly too low, which misses (rev-vdW-DF2 was 26% off, mostly too low, and misses). The 14 free-energy barriers to a layer's decomposition on metals were 51% off, mostly too high, which misses, and is no better than guessing one value for all (rev-vdW-DF2 was 50% off, and misses). The worst was four times too high, in a perfect layer that left its fragments no free site, and 3 more layers gave no value. The 10 chances that a precursor reacts at a collision were 4.2 decades off, too high in 8, which misses, and is no better than guessing one value for all (rev-vdW-DF2 was 4.0 decades off, too high in 8, and misses). About half of those references are our estimates from the dose that saturates a face, whereas the calculation is for its best site. The 12 chances that H₂ or CH₄ reacts at a collision with a metal were 1.6 decades off, too high in 12, which passes (rev-vdW-DF2 was 1.0 decades off, too high in 10, and passes). The 43 full layers' densities were 27% off, which misses. On metals the outcome was right for 42 of 43 molecules that react on heating, and 18 of 27 that leave whole, which misses. Another 5 of its slowest cases hadn't ended. No rate was checked for a precursor of Mo, Ru or Hf, on a native oxide, or for any precursor on a layer.", "The layer is one packing in a small periodic cell, on an ideal slab, and a missing molecule repeats in every cell. A real layer has a range of gaps, and boundaries and dirt, and can spread aside to make room. A co-reactant can also change it, as by hydrolysing a silane's remaining ligands. So these numbers don't say whether a real film grows. No barrier in a layer has been checked against a measurement.", "Forty cases on layers were searched again, from another seed and with twice the effort. In r²SCAN+rVV10, 76 bound states moved by 0.06 eV on average (5% of the binding), and three were lower by 0.2 to 0.9 eV. 126 reactions' tops moved by 0.15 eV (13% of their mean distance from the gas's level): 12 were lower by 0.2 to 1.3 eV, and 14 higher by 0.2 to 1.0. So the fastest rate at 250 °C moved over a hundredfold on 17 of 75 faces. Both searches share their potentials and their rules for sites, and can miss the same path.", "Outside the rates, energies are electronic ones, extrapolated to no smearing, with no zero-point, thermal or entropy terms and no spin–orbit coupling. They hold for this slab and coverage, and the slab's size wasn't varied for this case.", "These are calculated steps on ideal slabs, and no forecast of whether or where a film grows, even where the methods agree. A rule that we built on such steps called 22 of 50 published cases of selective deposition rightly (44%), where always saying “no selectivity” gets 25."], "on_the_full_layer": {"the_layer_alone": {"room_above_the_roomiest_site_Å": 1.1, "work_function_eV": 2.82, "dipole_e_Å": 1.8}, "binding": {"value": {"quantity": "adsorption energy of the whole precursor, which is negative where it binds", "eV": {"r²SCAN+rVV10": -0.53, "optB88-vdW": -0.65, "rev-vdW-DF2": -0.43}, "agreement": "The slab's 3 methods with dispersion agree on the sign, and span 0.22 eV, or 42% of r²SCAN+rVV10's value."}, "held_by": "no bond or hydrogen bond, going by distances", "shortest_distances_Å": {"its H to an inhibitor's H": 2.23}, "height_of_its_Mo_above_the_undisturbed_layer's_highest_heavy_atom_Å": 3.8, "bader_charge_of_the_bound_molecule_e": -0.05}, "reactions": [{"sort": "scission of its N–O bond", "equation": "Mo(MeCp)(CO)₂(NO) → O* + C₈H₇MoNO₂*"}, {"sort": "scission of its Mo–CO bond", "equation": "Mo(MeCp)(CO)₂(NO) → Mo(MeCp)(CO)(NO)* + CO*"}, {"sort": "an attack at a lone pair of the inhibitor's O", "equation": "[C₂H₃O₂]* + Mo(MeCp)(CO)₂(NO) → [C₂H₃O₂]Mo(MeCp)(CO)(NO)* + CO", "outcome": "DFT converged a saddle. On the way in between the inhibitors, the potential found no hump that lay above both its own top of the reaction and a level 1.1 eV under the gas.", "doubts": ["Its by-product was started where a simple model of dispersion holds it well, so it may bind more strongly elsewhere on the surface.", "Some of these results are doubtful; see the notes after them."], "values": [{"quantity": "energy of the saddle, from the layer and the gas apart", "eV": {"r²SCAN+rVV10": 1.23, "optB88-vdW": 1.07, "rev-vdW-DF2": 1.38}, "agreement": "The slab's 3 methods with dispersion agree on the sign, and span 0.31 eV, or 25% of r²SCAN+rVV10's value."}, {"quantity": "barrier, from the bound precursor to the saddle", "eV": {"r²SCAN+rVV10": 1.76, "optB88-vdW": 1.71, "rev-vdW-DF2": 1.81}, "agreement": "The slab's 3 methods with dispersion span 0.10 eV, or 6% of r²SCAN+rVV10's value."}, {"quantity": "reaction energy with all the products on the surface, from the layer and the gas apart", "eV": {"r²SCAN+rVV10": 0.71, "optB88-vdW": 0.54, "rev-vdW-DF2": 0.84}, "agreement": "The slab's 3 methods with dispersion agree on the sign, and span 0.30 eV, or 42% of r²SCAN+rVV10's value."}, {"quantity": "reaction energy with its last product in the gas, from the layer and the gas apart", "eV": {"r²SCAN+rVV10": 0.85, "optB88-vdW": 0.71, "rev-vdW-DF2": 0.96}, "agreement": "The slab's 3 methods with dispersion agree on the sign, and span 0.25 eV, or 29% of r²SCAN+rVV10's value."}], "states": [{"state": "the reaction's top", "energy_eV": 1.23, "lengths_Å": {"Mo162–O150": 2.26, "Mo162–C176": 2.32}, "height_of_its_Mo_above_the_undisturbed_layer's_highest_heavy_atom_Å": 2.4, "bonded_neighbours_Å": {"O150": "C149 1.27, Mo162 2.26", "Mo162": "N180 1.79, C178 1.94, C176 2.32, C168 2.40, C163 2.40, C167 2.58, C164 2.62, C166 2.66, O150 2.26", "C176": "O177 1.15, Mo162 2.32"}, "bader_charges_e": {"O150": -1.25, "Mo162": 1.63, "C176": 0.99}, "work_function_eV": 3.64, "dipole_e_Å": 1.13}, {"state": "the products on the surface", "energy_eV": 0.71, "lengths_Å": {"Mo162–O150": 2.26, "Mo162–C176": 6.54}, "height_of_its_Mo_above_the_undisturbed_layer's_highest_heavy_atom_Å": 2.4, "bonded_neighbours_Å": {"O150": "C149 1.27, Mo162 2.26", "Mo162": "N180 1.79, C178 1.94, C168 2.29, C163 2.30, C167 2.40, C164 2.42, C166 2.45, O150 2.26", "C176": "O177 1.13"}, "bader_charges_e": {"O150": -1.25, "Mo162": 1.53, "C176": 1.21}, "work_function_eV": 3.5, "dipole_e_Å": 1.25}, {"state": "the surface without what leaves", "energy_eV": 0.85, "lengths_Å": {"Mo162–O150": 2.26}, "height_of_its_Mo_above_the_undisturbed_layer's_highest_heavy_atom_Å": 2.4, "bonded_neighbours_Å": {"O150": "C149 1.27, Mo162 2.26", "Mo162": "N180 1.79, C178 1.94, C168 2.29, C163 2.30, C167 2.40, C164 2.42, C166 2.45, O150 2.26"}, "bader_charges_e": {"O150": -1.25, "Mo162": 1.53}, "work_function_eV": 3.51, "dipole_e_Å": 1.24}], "positions_Å": {"the reaction's top": "C149 4.81 5.09 16.16; O150 5.72 5.34 17.01; Mo162 5.66 5.40 19.27; C163 4.53 4.72 21.28; C164 3.55 4.28 20.34; C165 2.15 4.79 20.24; C166 4.14 3.25 19.59; C167 5.43 2.97 20.09; C168 5.69 3.90 21.13; H169 4.38 5.47 22.04; H170 1.50 4.28 20.95; H171 1.73 4.62 19.24; H172 2.08 5.86 20.45; H173 3.66 2.73 18.77; H174 6.12 2.24 19.70; H175 6.56 3.93 21.76; C176 7.84 4.62 19.33; O177 8.94 4.88 19.54; C178 4.42 6.88 19.47; O179 3.82 7.85 19.67; N180 6.81 6.77 19.43; O181 7.53 7.71 19.56"}, "notes_on_the_results": {"doubts": ["Its saddle wasn't followed down to the reactants and the products."]}}], "rates": {"celsius": [150, 250, 350], "gas_pressure_Pa": 10, "log10_collisions_with_a_site_per_second": [4.2, 4.2, 4.1], "the_whole_molecule": {"vibrations": "estimated", "entropy_of_adsorption_J_per_mol_K_at_250_C_and_1_bar": -191, "desorption": {"log10_rate_constant_per_second": {"r²SCAN+rVV10": [12.9, "at once", "at once"], "rev-vdW-DF2": ["at once", "at once", "at once"], "optB88-vdW": [11.5, 12.7, "at once"]}}, "log10_share_of_sites_taken_if_it_did_not_react": {"r²SCAN+rVV10": [-8.7, -9.7, -10.4], "rev-vdW-DF2": [-9.9, -10.7, -11.2], "optB88-vdW": [-7.3, -8.6, -9.4], "spread": [2.6, 2.1, 1.8]}}, "reactions": [{"equation": "Mo(MeCp)(CO)₂(NO) → O* + C₈H₇MoNO₂*"}, {"equation": "Mo(MeCp)(CO)₂(NO) → Mo(MeCp)(CO)(NO)* + CO*"}, {"equation": "[C₂H₃O₂]* + Mo(MeCp)(CO)₂(NO) → [C₂H₃O₂]Mo(MeCp)(CO)(NO)* + CO, where the inhibitor's group is in square brackets", "vibrations": "estimated", "over_its_transition_state_from_the_bound_molecule": {"log10_prefactor_per_second_at_250_C": 11.2, "arrhenius_activation_energy_eV_at_250_C": {"r²SCAN+rVV10": 1.67, "rev-vdW-DF2": 1.72, "optB88-vdW": 1.62}, "log10_rate_constant_per_second": {"r²SCAN+rVV10": [-8.6, -4.8, -2.3], "rev-vdW-DF2": [-9.2, -5.3, -2.7], "optB88-vdW": [-8.1, -4.4, -1.9], "spread": [1.1, 0.9, 0.8]}}, "log10_reverse_rate_constant_per_second": {"r²SCAN+rVV10": [5.6, 6.7, 7.5], "rev-vdW-DF2": [5.3, 6.5, 7.4], "optB88-vdW": [5.4, 6.6, 7.4], "spread": [0.3, 0.2, 0.1]}, "desorption_of_its_by_product": "at once", "log10_chance_that_a_colliding_molecule_reacts_before_it_leaves": {"r²SCAN+rVV10": [-21.5, -18.7, -16.8], "rev-vdW-DF2": [-23.4, -20.2, -18.0], "optB88-vdW": [-19.6, -17.2, -15.5], "spread": [3.8, 3.0, 2.5]}, "log10_rate_per_site_per_second_if_it_were_the_only_reaction": {"r²SCAN+rVV10": [-17.3, -14.6, -12.6], "rev-vdW-DF2": [-19.2, -16.1, -13.9], "optB88-vdW": [-15.4, -13.0, -11.3], "spread": [3.8, 3.1, 2.6]}}]}}, "on_the_layer_with_one_molecule_missing": {"the_layer_alone": {"room_above_the_roomiest_site_Å": 2.4, "work_function_eV": 2.43, "dipole_e_Å": 2.13}, "binding": {"value": {"quantity": "adsorption energy of the whole precursor, which is negative where it binds", "eV": {"r²SCAN+rVV10": -0.49, "optB88-vdW": -0.62, "rev-vdW-DF2": -0.42}, "agreement": "The slab's 3 methods with dispersion agree on the sign, and span 0.20 eV, or 41% of r²SCAN+rVV10's value."}, "held_by": "no bond or hydrogen bond, going by distances", "shortest_distances_Å": {"its O to an inhibitor's H": 2.56}, "height_of_its_Mo_above_the_undisturbed_layer's_highest_heavy_atom_Å": 4.0, "bader_charge_of_the_bound_molecule_e": -0.13}, "reactions": [{"sort": "scission of its N–O bond", "equation": "Mo(MeCp)(CO)₂(NO) → O* + C₈H₇MoNO₂*"}, {"sort": "scission of its Mo–CO bond", "equation": "Mo(MeCp)(CO)₂(NO) → Mo(MeCp)(CO)(NO)* + CO*"}, {"sort": "an attack at a lone pair of the inhibitor's O", "equation": "[C₂H₃O₂]* + Mo(MeCp)(CO)₂(NO) → [C₂H₃O₂]Mo(MeCp)(CO)(NO)* + CO", "outcome": "DFT converged a saddle. On the way in between the inhibitors, the potential found no hump that lay above both its own top of the reaction and a level 1.1 eV under the gas.", "doubts": ["Some of these results are doubtful; see the notes after them."], "values": [{"quantity": "energy of the saddle, from the layer and the gas apart", "eV": {"r²SCAN+rVV10": 1.79, "optB88-vdW": 1.6, "rev-vdW-DF2": 1.86}, "agreement": "The slab's 3 methods with dispersion agree on the sign, and span 0.26 eV, or 15% of r²SCAN+rVV10's value."}, {"quantity": "barrier, from the bound precursor to the saddle", "eV": {"r²SCAN+rVV10": 2.28, "optB88-vdW": 2.22, "rev-vdW-DF2": 2.28}, "agreement": "The slab's 3 methods with dispersion span 0.06 eV, or 3% of r²SCAN+rVV10's value."}, {"quantity": "reaction energy with all the products on the surface, from the layer and the gas apart", "eV": {"r²SCAN+rVV10": 1.34, "optB88-vdW": 1.13, "rev-vdW-DF2": 1.44}, "agreement": "The slab's 3 methods with dispersion agree on the sign, and span 0.31 eV, or 23% of r²SCAN+rVV10's value."}, {"quantity": "reaction energy with its last product in the gas, from the layer and the gas apart", "eV": {"r²SCAN+rVV10": 1.46, "optB88-vdW": 1.29, "rev-vdW-DF2": 1.54}, "agreement": "The slab's 3 methods with dispersion agree on the sign, and span 0.25 eV, or 17% of r²SCAN+rVV10's value."}], "states": [{"state": "the reaction's top", "energy_eV": 1.79, "lengths_Å": {"Mo155–O87": 2.49, "Mo155–C169": 2.37}, "height_of_its_Mo_above_the_undisturbed_layer's_highest_heavy_atom_Å": 2.6, "bonded_neighbours_Å": {"O87": "C86 1.25, Mo155 2.49", "Mo155": "N173 1.81, C171 1.93, C156 2.30, C157 2.32, C169 2.37, C159 2.38, C161 2.39, C160 2.41, O87 2.49", "C169": "O170 1.15, Mo155 2.37"}, "bader_charges_e": {"O87": -1.26, "Mo155": 1.59, "C169": 0.97}, "work_function_eV": 3.19, "dipole_e_Å": 1.51}, {"state": "the products on the surface", "energy_eV": 1.34, "lengths_Å": {"Mo155–O87": 2.19, "Mo155–C169": 5.89}, "height_of_its_Mo_above_the_undisturbed_layer's_highest_heavy_atom_Å": 2.2, "bonded_neighbours_Å": {"O87": "C86 1.26, Mo155 2.19", "Mo155": "N173 1.79, C171 1.93, C156 2.30, C157 2.31, C159 2.38, C161 2.41, C160 2.43, O87 2.19", "C169": "O170 1.13"}, "bader_charges_e": {"O87": -1.26, "Mo155": 1.56, "C169": 1.21}, "work_function_eV": 3.55, "dipole_e_Å": 1.22}, {"state": "the surface without what leaves", "energy_eV": 1.46, "lengths_Å": {"Mo155–O87": 2.19}, "height_of_its_Mo_above_the_undisturbed_layer's_highest_heavy_atom_Å": 2.2, "bonded_neighbours_Å": {"O87": "C86 1.26, Mo155 2.19", "Mo155": "N173 1.79, C171 1.93, C156 2.30, C157 2.31, C159 2.37, C161 2.41, C160 2.43, O87 2.19"}, "bader_charges_e": {"O87": -1.26, "Mo155": 1.56}, "work_function_eV": 3.56, "dipole_e_Å": 1.21}], "notes_on_the_results": {"doubts": ["Its saddle wasn't followed down to the reactants and the products."]}}], "rates": {"celsius": [150, 250, 350], "gas_pressure_Pa": 10, "log10_collisions_with_a_site_per_second": [4.2, 4.2, 4.1], "the_whole_molecule": {"vibrations": "estimated", "entropy_of_adsorption_J_per_mol_K_at_250_C_and_1_bar": -191, "desorption": {"log10_rate_constant_per_second": {"r²SCAN+rVV10": ["at once", "at once", "at once"], "rev-vdW-DF2": ["at once", "at once", "at once"], "optB88-vdW": [11.8, 13.0, "at once"]}}, "log10_share_of_sites_taken_if_it_did_not_react": {"r²SCAN+rVV10": [-9.2, -10.1, -10.7], "rev-vdW-DF2": [-10.0, -10.8, -11.3], "optB88-vdW": [-7.6, -8.8, -9.7], "spread": [2.4, 2.0, 1.6]}}, "reactions": [{"equation": "Mo(MeCp)(CO)₂(NO) → O* + C₈H₇MoNO₂*"}, {"equation": "Mo(MeCp)(CO)₂(NO) → Mo(MeCp)(CO)(NO)* + CO*"}, {"equation": "[C₂H₃O₂]* + Mo(MeCp)(CO)₂(NO) → [C₂H₃O₂]Mo(MeCp)(CO)(NO)* + CO, where the inhibitor's group is in square brackets", "vibrations": "estimated", "over_its_transition_state_from_the_bound_molecule": {"log10_prefactor_per_second_at_250_C": 11.5, "log10_rate_constant_per_second": {"r²SCAN+rVV10": [-14.5, -9.5, -6.1], "rev-vdW-DF2": [-14.6, -9.6, -6.2], "optB88-vdW": [-13.8, -9.0, -5.7], "spread": [0.8, 0.6, 0.5]}}, "log10_rate_per_site_per_second_if_it_were_the_only_reaction": {"r²SCAN+rVV10": [-23.7, -19.6, -16.9], "rev-vdW-DF2": [-24.5, -20.3, -17.4], "optB88-vdW": [-21.4, -17.8, -15.3], "spread": [3.1, 2.5, 2.1]}}]}}, "run_times": ["annealing of the layer with the learned potential PET-MAD and D3(BJ), 2 runs (154 to 161 atoms): 414 to 1,145 s each on 16 vCPUs (AMD EPYC).", "search for the precursor's poses on the layer with the learned potential PET-MAD and D3(BJ), 2 runs (174 to 181 atoms): 1,012 to 1,030 s each on 16 vCPUs (AMD EPYC).", "search for the precursor's reaction in the layer with the learned potential PET-MAD and D3(BJ), 6 runs (174 to 181 atoms): 2,444 to 4,091 s each on 16 vCPUs (AMD EPYC, Intel Xeon).", "r²SCAN+rVV10 relaxation of a molecule in the DFT code, with the learned potential PET-MAD choosing the steps (20 atoms): 102 s on 16 vCPUs (Intel Xeon).", "r²SCAN+rVV10 single point of a molecule in the DFT code, with a search for lower electronic states (20 atoms): 65 s on 16 vCPUs (AMD EPYC).", "r²SCAN+rVV10 relaxation, with the learned potential PET-MAD choosing the steps, 18 runs (154 to 181 atoms): 95 to 2,437 s each on 16 vCPUs (AMD EPYC, Intel Xeon).", "anneals by molecular dynamics, and relaxations with a learned potential, and not DFT, 9 runs (174 to 181 atoms): 170 to 267 s each on one shared H100.", "r²SCAN+rVV10 single point, with a search for lower electronic states, 19 runs (154 to 181 atoms): 1,394 to 7,361 s each on 16 vCPUs (AMD EPYC, Intel Xeon).", "r²SCAN+rVV10 held relaxation, with the learned potential PET-MAD choosing the steps, 2 runs (174 to 181 atoms): 511 to 801 s each on 16 vCPUs (Intel Xeon).", "r²SCAN+rVV10 search for a saddle in the DFT code, with the learned potential PET-MAD choosing the steps, 9 runs (174 to 181 atoms): 857 to 9,556 s each on 16 vCPUs (AMD EPYC, Intel Xeon).", "r²SCAN+rVV10 relaxation of a molecule in the DFT code, with the learned potential PET-MAD choosing the steps (2 atoms): 14 s on 8 vCPUs (AMD EPYC).", "r²SCAN+rVV10 single point of a molecule in the DFT code, with a search for lower electronic states (2 atoms): 18 s on 8 vCPUs (AMD EPYC).", "rev-vdW-DF2 single point, with a search for lower electronic states, 19 runs (154 to 181 atoms): 712 to 3,533 s each on 16 vCPUs (AMD EPYC, Intel Xeon).", "optB88-vdW single point, with a search for lower electronic states, 19 runs (154 to 181 atoms): 819 to 3,512 s each on 16 vCPUs (AMD EPYC, Intel Xeon).", "rev-vdW-DF2 single point of a molecule in the DFT code, with a search for lower electronic states (20 atoms): 19 s on 16 vCPUs (AMD EPYC).", "optB88-vdW single point of a molecule in the DFT code, with a search for lower electronic states (20 atoms): 22 s on 16 vCPUs (AMD EPYC).", "rev-vdW-DF2 single point of a molecule in the DFT code, with a search for lower electronic states (2 atoms): 12 s on 8 vCPUs (AMD EPYC).", "optB88-vdW single point of a molecule in the DFT code, with a search for lower electronic states (2 atoms): 10 s on 8 vCPUs (AMD EPYC)."]}